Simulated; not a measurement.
{"formula": "NiAl2Si", "space_group": "Pnma", "property": "plasma frequency and Fermi velocity", "method": {"name": "r²SCAN", "program": "The DFT code and BoltzTraP2 26.3.1", "known_error": "In our tests on 28 metals, its plasma frequencies missed the measured ones by 13% in the median and were mostly too high, most of all in the magnets Fe and FeSn, at 1.7 and 2.6 times the measured."}, "notes": ["BoltzTraP2 interpolated the bands from 1040 irreducible k-points. The sums over the Fermi surface are at 300 K, without spin–orbit coupling. The plasma frequency is Drude's, unscreened. All electrons are taken to have one mean free path λ, which isn't calculated. Correlations that make electrons heavier are left out."], "structure": {"cell": {"a": 6.185, "b": 7.413, "c": 4.846}, "sites": [["Ni", "4c", 0.1495, 0.25, 0.0298], ["Al", "8d", 0.1586, 0.5511, 0.8293], ["Si", "4c", 0.0301, 0.25, 0.5642]], "relaxed_in": "r²SCAN", "starting_structure": "a calculated one from the Alexandria database"}, "values": {"plasma_frequency_eV": 4.77, "rms_fermi_velocity_1e5_m_per_s": 7.24, "resistivity_times_mean_free_path_1e-16_ohm_m2": 16.8, "lowest_plasma_frequency_eV": 4.2, "highest_plasma_frequency_eV": 5.7, "resistivity_times_mean_free_path_along_best_axis_1e-16_ohm_m2": 12.5, "resistivity_times_mean_free_path_along_worst_axis_1e-16_ohm_m2": 20.6}, "ground_state": {"method": "r²SCAN", "program": "dft", "energy_above_hull_meV_per_atom": 113, "magnetic_order": "none"}, "notes_on_the_results": {"notes": ["The plasma frequency is 5.70 eV along c, 4.26 along b and 4.20 along a, with a root mean square of 4.77. On their own k-mesh, these sums have 0.23 states per eV and atom at the Fermi level.", "The resistivity times λ is 12.5 × 10⁻¹⁶ Ω m² along c, 20.0 along b and 20.6 along a, with a harmonic mean of 16.8."]}, "run_times": {"this_property": ["r²SCAN single point with band energies, 7 runs (16 atoms, 200 k-points): from 10 s (bands at 72 k-points) to 26 s (bands at 1,040 k-points) on 16 vCPUs (Intel Xeon), summing to 2.0 min.", "BoltzTraP2, band interpolation and Boltzmann transport, 4 runs (16 atoms, 8 bands): from 7 s (72 irreducible k-points) to 16 s (1,040 irreducible k-points) on 4 vCPUs (AMD EPYC), summing to 40 s.", "Together these used 35 vCPU-minutes."]}}